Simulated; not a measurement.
{"formula": "Zr3Ti2Zn3", "space_group": "Immm", "property": "Bader charges", "method": {"name": "r²SCAN, with Bader's analysis of the density", "program": "our DFT code", "known_error": "In our tests on over 100 crystals, our DFT code's and VASP's mean charges of an element differed by 0.01 e in the median, and by about 0.3 e at most, in perchlorates, where our DFT code's match a calculation with all the electrons."}, "notes": ["Sites are numbered by element in the order of the structure's list, and are given only where an element's atoms differ by 0.05 e or more.", "A Bader charge is not an oxidation state: in a salt it's usually smaller, and in an alloy it also counts how the atoms share the space.", "Our own script averages the atoms' charges, and gives any maximum of the density on a bond between two like atoms of a non-metal or metalloid to those atoms.", "Electrons between the atoms, as in an electride, count as an atom's unless the density has a maximum there.", "The remaining notes are on the crystal's structure and ground state.", "r²SCAN can give a metal moments that are too large, or that the real one lacks, and can choose the wrong order."], "caution": "The crystal's structure or ground state is in some doubt; see the notes after the results.", "structure": {"cell": {"a": 3.32, "b": 4.63, "c": 18.993}, "sites": [["Zr", "2a", 0, 0, 0], ["Zr", "4j", 0.5, 0, 0.3752], ["Ti", "4i", 0, 0, 0.2427], ["Zn", "2c", 0.5, 0.5, 0], ["Zn", "4j", 0.5, 0, 0.1284]], "relaxed_in": "r²SCAN", "starting_structure": "a calculated one from the Alexandria database"}, "values": {"mean_charges_e": {"Zr": 0.87, "Ti": 0.52, "Zn": -1.22}, "charges_of_unlike_sites_e": {"Zr1": 1.09, "Zr2": 0.76, "Zn1": -1.16, "Zn2": -1.24}, "mean_basin_volumes_Å3": {"Zr": 18.0, "Ti": 15.4, "Zn": 20.4}}, "ground_state": {"method": "r²SCAN", "program": "our DFT code", "energy_above_hull_meV_per_atom": 34, "magnetic_order": "ferromagnetic", "kind_of_order_is_decided_in_this_method": false}, "notes_on_the_results": {"notes": ["The remaining notes are on the crystal's structure and ground state.", "The magnetic order is undecided, since the lowest states are too close to rank with confidence."]}, "run_times": {"this_property": ["Our DFT code, r²SCAN single point with Bader charges (8 atoms, 960 k-points, spin-polarised): 44 s on 16 vCPUs (AMD EPYC)."]}}